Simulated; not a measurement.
{"formula": "PbPdBr5", "space_group": "C2/c", "property": "relaxed structure and formation energy", "method": {"name": "r²SCAN+rVV10", "program": "dft"}, "notes": ["A learned potential took the relaxation's first steps, and DFT finished it. No distortion of lower symmetry was looked for, except any that an order of spins or orbitals brings, so the crystal may be unstable against one.", "The hull is built from a list of measured and predicted phases of these elements, in the same method. Most of those were relaxed by a learned potential and then loosely by DFT, which in a few left the potential's cell as it was.", "In our tests the cohesive energies of 22 transition metals missed by 0.4 eV per atom on average, and a compound carries its elements' errors in proportion.", "Without spin–orbit coupling, which lowers free atoms of Tl, Pb, Bi and Po, the cohesive energy is too high.", "A label such as Br1 counts that element's sites, in the structure's order.", "The formation energy is relative to fcc Pb, fcc Pd (ferromagnetic in r²SCAN+rVV10, unlike the real metal; the moments lower that metal by about 10 meV per Pd atom) and solid Br₂.", "Our list of phases has no other structure of this formula, so none was compared.", "Without spin–orbit coupling, the gap in r²SCAN+rVV10 of a compound of Pb, Bi or Po can be far wider than the real one, as it is in PbTe and Bi₂Te₃.", "r²SCAN+rVV10 can choose the wrong magnetic order, or give one to a crystal that really has none."], "caution": "Some of these results are doubtful; see the notes after them.", "values": {"formation_energy_eV_per_atom": -0.617, "energy_above_hull_meV_per_atom": 36, "cohesive_energy_eV_per_atom": 2.75, "band_gap_eV": 0.08, "gap_is_direct": false, "least_direct_gap_eV": 0.12, "density_g_per_cm3": 5.55, "volume_Å3_per_atom": 30.5, "magnetic_order": "antiferromagnetic", "kind_of_order_is_decided_in_this_method": false, "net_moment_μB_per_formula_unit": 0.0, "dimensions_of_bonding": 3, "is_polar": false, "nearest_neighbours_Å": {"Pd–Br": 2.46, "Pb–Br": 3.05}, "neighbours": {"Pb": "7 Br (3 at 3.05, 2 at 3.09 and 2 at 3.27 Å)", "Pd": "6 Br (2 at 2.46, 2 at 2.48 and 2 at 2.70 Å) [PdBr₆ octahedron, uneven bonds]", "Br1": "2 Pd at 2.70 Å (175° apart) and 1 Pb at 3.05 Å", "Br2": "1 Pd at 2.46 Å and 1 Pb at 3.05 Å (Pd–Br–Pb 104°)", "Br3": "1 Pd at 2.48 Å and 2 Pb at 3.09 and 3.27 Å"}, "lowest_mixture_of_other_formulas": [{"formula": "PdBr3", "space_group": "C2/c", "share_of_atoms": 0.571, "formation_energy_eV_per_atom": -0.351, "structure_is_by_analogy": true}, {"formula": "PbBr2", "space_group": "Pnma", "share_of_atoms": 0.429, "formation_energy_eV_per_atom": -1.055, "structure_is_from": "the Materials Project"}], "energy_above_that_mixture_meV_per_atom": 36}, "structure": {"cell": {"a": 9.326, "b": 9.983, "c": 9.86, "beta": 111.53}, "sites": [["Pb", "4e", 0, 0.068, 0.25], ["Pd", "4c", 0.25, 0.25, 0], ["Br", "4e", 0, 0.7627, 0.25], ["Br", "8f", 0.0744, 0.3233, 0.1199], ["Br", "8f", 0.2177, 0.0131, 0.06]], "relaxed_in": "r²SCAN+rVV10", "before_relaxation": {"source": "a calculated one from the Alexandria database", "space_group": "C2/c", "cell": {"a": 9.588, "b": 10.651, "c": 9.784, "beta": 111.63}, "sites": [["Pb", "4e", 0, 0.0622, 0.25], ["Pd", "4c", 0.25, 0.25, 0], ["Br", "4e", 0, 0.7726, 0.25], ["Br", "8f", 0.0817, 0.3087, 0.1313], ["Br", "8f", 0.2247, 0.0238, 0.0585]]}}, "notes_on_the_results": {"notes": ["Without spin–orbit coupling, the formation energy of a compound of Pb or Bi is probably too low.", "Through its 7 Br, Pb shares edges with 2 Pb and 4 Pd. Through its 6 Br, Pd shares edges with 4 Pb, and corners with 2 Pd (Pd–Br–Pd 175°).", "The magnetic order is undecided, since the lowest states are too close to rank with confidence.", "Its gap is called direct or indirect in the zone of the magnetic cell, which is twice as large as the crystal's primitive cell and folds its bands. The calculation leaves out spin–orbit coupling, which may narrow or close its gap. In our tests on 186 insulators with lead, it took 0.3 eV off the gap in the median, and up to 1.4.", "Its bands and formation energy have no values with spin–orbit coupling, since the further runs for that didn't find the crystal's gap again, even without the coupling. Those runs have no gap, with the coupling or without it."], "on_the_method": {"known_error": "On compounds with a large volume per atom in our tests, it missed measured formation enthalpies by 0.06 eV per atom and volumes by 1.7% on average. Its competing phases and elements may have used any of our builds. Put on one zero, their energies agreed within 0.13 meV per atom in nine of ten, but about one magnetic run in fifty ended in another state."}}, "run_times": {"relaxation_and_ground_state": ["The learned potential PET-MAD, first guess at the structure, which DFT may not use (14 atoms): 24 s on 4 vCPUs (AMD EPYC).", "r²SCAN+rVV10 single point, 10 runs: from 4 s (14 atoms, 64 k-points, light settings) to 63 s (28 atoms, 120 k-points, spin-polarised) on 16 vCPUs, summing to 3.4 min.", "r²SCAN+rVV10 single point, 3 runs (14 atoms, light settings): from 7 s (45 k-points) to 18 s (60 k-points) on 4 vCPUs, summing to 32 s.", "r²SCAN+rVV10 relaxation (14 atoms, 96 k-points, 7 steps): 24 s on 16 vCPUs (Intel Xeon).", "r²SCAN+rVV10 single point (28 atoms, 48 k-points, spin-polarised): 4.2 min on 16 vCPUs (Intel Xeon).", "r²SCAN+rVV10 single point with band energies, 6 runs (28 atoms, spin-polarised): from 39 s (36 k-points, bands at 13 k-points) to 3.8 min (120 k-points, bands at 125 k-points) on 16 vCPUs (Intel Xeon), summing to 9.9 min.", "r²SCAN+rVV10+SOC single point with band energies (28 atoms, 36 k-points, bands at 13 k-points): 2.2 min on 16 vCPUs (Intel Xeon).", "Together these used 5.4 vCPU-hours."]}}